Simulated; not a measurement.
{"formula": "Y3IrPtAl2Sn2", "space_group": "Amm2", "property": "relaxed structure and formation energy", "method": {"name": "r²SCAN", "program": "dft", "known_error": "On alloys and other crystals with few anions or none in our tests, it missed measured formation enthalpies by 0.05 eV per atom and volumes by 1.5% on average. Its competing phases and elements may have used any of our builds. Put on one zero, their energies agreed within 0.13 meV per atom in nine of ten, but about one magnetic run in fifty ended in another state."}, "notes": ["A learned potential took the relaxation's first steps, and DFT finished it. No distortion of lower symmetry was looked for, except any that an order of spins or orbitals brings, so the crystal may be unstable against one.", "The values with spin–orbit coupling rest on a further run, with no atom moved. All the others leave it out.", "The hull is built from a list of measured and predicted phases of these elements, in the same method. Most of those were relaxed by a learned potential and then loosely by DFT, which in a few left the potential's cell as it was.", "In our tests the cohesive energies of 22 transition metals missed by 0.4 eV per atom on average, and a compound carries its elements' errors in proportion.", "The states at the Fermi level are averaged over about 0.1 eV.", "A label such as Y1 counts that element's sites, in the structure's order.", "Our list of phases has no other structure of this formula, so none was compared.", "r²SCAN puts grey tin, the reference for Sn, about 0.1 eV per atom too far below white tin, the metal (against the real difference in Mehl et al., arXiv:2010.07168). So a metal's formation energy can be about 0.1 eV too high for each Sn atom, as our fit to measured intermetallics also finds, with a wide scatter. That changes its energy above the hull only where elemental Sn is a competing phase."], "structure": {"cell": {"a": 4.399, "b": 12.196, "c": 7.259}, "sites": [["Y", "2a", 0, 0, 0], ["Y", "4d", 0, 0.1875, 0.3911], ["Ir", "2a", 0, 0, 0.6308], ["Pt", "2b", 0.5, 0, 0.3531], ["Al", "4e", 0.5, 0.1076, 0.6848], ["Sn", "4e", 0.5, 0.1683, 0.0897]], "relaxed_in": "r²SCAN", "before_relaxation": {"source": "a calculated one from the Open Quantum Materials Database", "space_group": "Amm2", "cell": {"a": 4.409, "b": 12.263, "c": 7.268}, "sites": [["Y", "2a", 0, 0, 0], ["Y", "4d", 0, 0.1889, 0.3881], ["Ir", "2a", 0, 0, 0.6273], ["Pt", "2b", 0.5, 0, 0.3506], ["Al", "4e", 0.5, 0.1081, 0.6838], ["Sn", "4e", 0.5, 0.1681, 0.0868]]}}, "values": {"formation_energy_eV_per_atom": -0.93, "energy_above_hull_meV_per_atom": 99, "cohesive_energy_eV_per_atom": 5.25, "band_gap_eV": 0.0, "states_at_fermi_level_per_eV_per_atom": 0.39, "unenhanced_sommerfeld_coefficient_mJ_per_K2_per_mol_of_atoms": 0.92, "density_g_per_cm3": 8.06, "volume_Å3_per_atom": 21.63, "magnetic_order": "none", "formation_energy_with_spin_orbit_eV_per_atom": -0.92, "band_gap_with_spin_orbit_eV": 0.0, "states_at_fermi_level_with_spin_orbit_per_eV_per_atom": 0.4, "dimensions_of_bonding": 3, "is_polar": true, "nearest_neighbours_Å": {"Ir–Al": 2.59, "Y–Ir": 2.68, "Pt–Al": 2.74, "Pt–Sn": 2.8}, "neighbours": {"Y1": "1 Ir at 2.68 Å, 4 Sn at 3.08 Å, 2 Pt at 3.38 Å, 4 Al at 3.43 Å and 2 Y at 3.65 Å", "Y2": "1 Ir at 2.87 Å, 4 Sn (2 at 3.11 and 2 at 3.16 Å), 2 Pt at 3.18 Å, 4 Al (2 at 3.21 and 2 at 3.65 Å) and 1 Y at 3.65 Å", "Ir": "4 Al at 2.59 Å, 3 Y (1 at 2.68 and 2 at 2.87 Å) and 2 Pt at 2.98 Å", "Pt": "2 Al at 2.74 Å, 2 Sn at 2.80 Å, 2 Ir at 2.98 Å and 6 Y (4 at 3.18 and 2 at 3.38 Å) [distorted cuboctahedron]", "Al": "2 Ir at 2.59 Å, 1 Al at 2.62 Å, 1 Pt at 2.74 Å, 2 Sn at 2.82 and 3.03 Å and 6 Y (2 at 3.21, 2 at 3.43 and 2 at 3.65 Å)", "Sn": "1 Pt at 2.80 Å, 2 Al at 2.82 and 3.03 Å and 6 Y (2 at 3.08, 2 at 3.11 and 2 at 3.16 Å)"}, "lowest_mixture_of_other_formulas": [{"formula": "Y5Sn4", "space_group": "Pnma", "share_of_atoms": 0.286, "formation_energy_eV_per_atom": -0.891, "structure_is_from": "the Materials Project"}, {"formula": "Y3IrPt2Sn3", "space_group": "P-62m", "share_of_atoms": 0.286, "formation_energy_eV_per_atom": -1.127, "structure_is_from": "OQMD"}, {"formula": "Y2Ir3Al9", "space_group": "Cmcm", "share_of_atoms": 0.222, "formation_energy_eV_per_atom": -0.941, "structure_is_from": "the Materials Project"}, {"formula": "YPtAl", "space_group": "Pnma", "share_of_atoms": 0.143, "formation_energy_eV_per_atom": -1.241, "structure_is_from": "the Materials Project"}, {"formula": "IrAl", "space_group": "Pm-3m", "share_of_atoms": 0.064, "formation_energy_eV_per_atom": -1.037, "structure_is_from": "the Materials Project"}], "energy_above_that_mixture_meV_per_atom": 99}, "notes_on_the_results": {"notes": ["The formation energy is relative to hcp Y (ferromagnetic in r²SCAN, unlike the real metal; the moments lower that metal by about 40 meV per Y atom), fcc Ir, fcc Pt, fcc Al and grey Sn.", "No lower state came from starting with parallel or opposed spins."]}, "run_times": {"relaxation_and_ground_state": ["The learned potential PET-MAD, first guess at the structure, which DFT may not use (9 atoms): 12 s on 4 vCPUs (AMD EPYC).", "r²SCAN single point, 8 runs (9 atoms): from 12 s (168 k-points, light settings) to 30 s (168 k-points, spin-polarised, light settings) on 4 vCPUs (AMD EPYC), summing to 3.1 min.", "r²SCAN single point, 4 runs (spin-polarised, light settings): from 14 s (9 atoms, 168 k-points) to 22 s (18 atoms, 96 k-points) on 16 vCPUs (AMD EPYC), summing to 71 s.", "r²SCAN relaxation, 2 runs (9 atoms, 5 steps): 10 s (180 k-points) and 19 s (448 k-points) on 16 vCPUs (AMD EPYC).", "r²SCAN single point with band energies (9 atoms, 240 k-points, bands at 196 k-points): 17 s on 16 vCPUs (AMD EPYC).", "r²SCAN single point with density of states (9 atoms, 96 k-points, 768-point k-mesh for the density of states): 14 s on 16 vCPUs (AMD EPYC).", "r²SCAN+SOC single point with density of states (9 atoms, 96 k-points, 768-point k-mesh for the density of states): 30 s on 16 vCPUs (AMD EPYC).", "Together these used 56 vCPU-minutes."]}}